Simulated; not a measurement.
{"formula": "AgInS2", "space_group": "R-3m", "property": "point defect", "of": {"defect": "S on In's site"}, "method": {"name": "r²SCAN supercell at one k-point, searched from several starting structures in PBEsol, corrected for its size, and set against HSE06's band edges", "program": "VASP 6.6.1, with our DFT code for the band edges and the permittivity, and pydefect 0.10.1 for the correction", "known_error": "This sort of defect wasn't checked systematically, but donors' levels deeper than 0.1 eV were 0.4 eV from measured ones on average, and anion vacancies' 0.6 eV; formation energies were 0.5 eV off for Schottky and Frenkel pairs, nearly all in halides, and a like calculation of neutral oxygen vacancies was 0.8 eV off."}, "notes": ["Only the nearest neighbours are listed, so longer bonds may be left out.", "The remaining notes are on the crystal's structure and ground state.", "The measured crystal that matches it was made under high pressure, and may be only metastable at normal pressure.", "A real form can lie above another if it is made at high pressure or temperature. DFT can also misrank two forms, as r²SCAN puts rutile above anatase, and hcp Co above bcc.", "r²SCAN puts Cu's and Ag's filled d levels too high, so such a compound's gap is typically 0.6 to 1.1 eV too narrow, and can close."], "caution": "Some of these results are doubtful; see the notes after them.", "values": {"host_band_gap_eV": 0.91, "stable_charges": [1, 0], "further_charges_may_be_stable": true, "transition_levels": [{"charges": "+1/0", "above_valence_band_eV": null, "below_conduction_band_eV": null}], "formation_energy_with_fermi_level_at_valence_band_top_eV": {"+1": 0.75, "0": null}, "formation_energy_with_fermi_level_in_mid_gap_eV": 1.2, "growth_for_these_energies": {"favours_the_defect": "most", "chemical_potentials_from_elements_at_0_K_eV": {"S": -0.04, "In": -1.94}, "in_equilibrium_with": ["the phases into which the crystal would decompose, in its place", "solid AgIn₅S₈ from the Materials Project", "solid AgS₂ (structure by analogy)"]}, "opposite_growth": {"chemical_potentials_from_elements_at_0_K_eV": {"S": -0.38, "In": -1.43}, "in_equilibrium_with": ["the phases into which the crystal would decompose, in its place", "elemental Ag", "solid AgIn₅S₈ from the Materials Project"], "adds_to_formation_energy_eV": 0.85}}, "structure": {"cell": {"a": 3.787, "c": 19.266}, "sites": [["Ag", "3a", 0, 0, 0], ["In", "3b", 0, 0, 0.5], ["S", "6c", 0, 0, 0.2442]], "relaxed_in": "r²SCAN", "starting_structure": "a calculated one from the Materials Project"}, "ground_state": {"method": "r²SCAN", "program": "our DFT code", "energy_above_hull_meV_per_atom": 44, "magnetic_order": "none"}, "notes_on_the_results": {"notes": ["Charges from +3 to +1 were calculated, in a supercell of 48 atoms whose images lie 10.2 Å apart. There, at one mean-value k-point, away from Γ, VASP relaxed nine defect structures with PBEsol, and then, with r²SCAN, the best at each charge that the defect held. A relaxation stops, often at its first step in the second functional, once it is predicted to gain under 4 meV more in the first or 8 meV in the second, and that gain is counted. One that runs out of steps may have up to 50 meV left. The size correction (after Kumagai and Oba) uses a static permittivity of 17 to 28 by axis. Across a direct gap of only 0.43 eV that permittivity may be too large, and so the correction too small.", "Aligned by the mean electrostatic potential, HSE06's valence-band top lies 0.45 eV below r²SCAN's, and its conduction-band bottom 0.07 eV above r²SCAN's, whose gap is 0.38 eV with the supercell's settings. Unless it is said below, a deep level stays put while those edges move, so its depth changes by that edge's shift.", "The level (+1/0) isn't settled: at a charge of 0, not every starting structure settled in the search for a distortion that traps its electron. It isn't known whether the defect can turn negative.", "At a charge of +1, it has 3 S at 2.06 to 2.66 Å, where In had 6 S at 2.65 Å (of which 3 S are now 3.25 to 3.33 Å away), and lies 0.6 Å off the site, and one Ag atom has moved 2.1 Å towards the defect's site.", "These energies put the crystal 13 meV per atom above its competing phases of other formulas, which is within the functional's error, so it is taken as level with them, which narrows the chemical potentials' range or fixes them.", "These further numbers aren't settled. With a calculated band mass of 0.43 free-electron masses, a hydrogen-like model would bind the electron at a charge of 0 by roughly 0.01 eV.", "These numbers aren't settled, and are only for information. With the Fermi level at the valence-band top, the formation energy came out at 1.65 eV or less at a charge of 0. A bound isn't a run's energy, but that of the next charge with a weakly bound carrier added.", "The remaining notes are on the crystal's structure and ground state.", "The crystal lies 44 meV per atom above another structure of this formula, a measured one (COD 1509402) in space group I-42d."]}, "run_times": {"this_property": ["Our DFT code, r²SCAN single point (4 atoms, 108 k-points): 2 s on 4 vCPUs (AMD EPYC).", "Our DFT code, HSE06 single point with band energies (4 atoms, 196 k-points, bands at 2 k-points): 20 s on 16 vCPUs (AMD EPYC).", "Our DFT code, HSE06 single point (4 atoms, 196 k-points): 10 s on 16 vCPUs (AMD EPYC).", "Our DFT code, r²SCAN single point with band energies (4 atoms, 256 k-points, bands at 4 k-points): 3 s on 4 vCPUs (AMD EPYC).", "Our DFT code, r²SCAN DFPT Γ-point phonons, permittivity and Born charges with their ground state (4 atoms, 500 k-points, 2,916-point k-mesh for the density and further k-points of its own for the field's response): 32 s on 16 vCPUs (AMD EPYC).", "pydefect, finite-size charge corrections, 10 runs: 2 s each on 4 vCPUs, summing to 20 s.", "Its runs, timed or not, include those on the perfect crystal, and any on an element, but not those behind its hull of competing phases."]}}